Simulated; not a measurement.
{"formula": "SrMg2Ti2O7", "space_group": "Imm2", "property": "Pockels effect", "method": {"name": "r²SCAN perturbation theory for χ⁽²⁾, the Raman tensors, the Born charges and the vibrations at Γ, in a clamped cell at 0 K and at low optical frequency", "program": "The DFT code, with our own scripts for combining those by Veithen, Gonze and Ghosez's formula", "known_error": "In our tests of χ⁽²⁾, from which the electrons' part follows, on 17 crystals with gaps over 1.5 eV in r²SCAN, a main entry was typically 15% from the one measured with infrared light and at worst 3 times it, in NaNO₂, and small entries were far rougher."}, "notes": ["The electrons' response keeps r²SCAN's own gap, which is about 2.6 eV on its k-mesh, though a mesh can miss the band edges. The electrons' part of r doesn't rest on the vibrations, and is given for its own best directions.", "The remaining notes are on the crystal's structure and ground state.", "The gap in r²SCAN is typically 20 to 30% too narrow, by our tests."], "caution": "Some of these results are doubtful; see the notes after them.", "structure": {"cell": {"a": 3.959, "b": 16.518, "c": 4.071}, "sites": [["Sr", "2a", 0, 0, 0], ["Mg", "4d", 0, 0.2502, 0.4616], ["Ti", "4d", 0, 0.3859, 1.0019], ["O", "2b", 0, 0.5, 0.9427], ["O", "4d", 0, 0.1177, 0.459], ["O", "4d", 0, 0.2671, 0.9584], ["O", "4d", 0, 0.3834, 0.4473]], "relaxed_in": "r²SCAN", "starting_structure": "a calculated one from the Alexandria database"}, "values": {"largest_r_pm_per_V": null, "largest_n3r_pm_per_V": null, "largest_n3r_over_the_permittivity_along_the_field_pm_per_V": null, "largest_electrons_part_pm_per_V": 2.3, "refractive_indices_for_light_polarised": {"along a": 2.228, "along b": 2.087, "along c": 2.096}}, "ground_state": {"method": "r²SCAN", "program": "dft", "energy_above_hull_meV_per_atom": 39, "magnetic_order": "none"}, "notes_on_the_results": {"notes": ["No r is given. A vibration at Γ is imaginary, at 133i cm⁻¹, so in r²SCAN the crystal would distort, unless zero-point motion or heat holds it. The ions' response is given only at a minimum. That vibration's kinetic energy is 51% Ti and 41% O. Moving the atoms along the vibration at 133i cm⁻¹ would lower the space group to Cm."]}, "run_times": {"this_property": ["r²SCAN DFPT Raman tensors and χ⁽²⁾ with their ground state (12 atoms, 4×4×4 k-mesh, 8×8×8 k-mesh for the density and further k-points of its own for the field's response): 96 s on 16 vCPUs (AMD EPYC).", "r²SCAN DFPT Γ-point phonons, permittivity and Born charges with their ground state (12 atoms, 64 k-points, further k-points of its own for the field's response): 37 s on 16 vCPUs (AMD EPYC).", "Together these used 35 vCPU-minutes."]}}